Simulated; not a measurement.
{"formula": "BaNiIrAs2", "space_group": "I-4m2", "property": "Bader charges", "method": {"name": "r²SCAN, with Bader's analysis of the density", "program": "our DFT code", "known_error": "In our tests on over 100 crystals, our DFT code's and VASP's mean charges of an element differed by 0.01 e in the median, and by about 0.3 e at most, in perchlorates, where our DFT code's match a calculation with all the electrons."}, "notes": ["A Bader charge is not an oxidation state: in a salt it's usually smaller, and in an alloy it also counts how the atoms share the space.", "Our own script averages the atoms' charges, and gives any maximum of the density on a bond between two like atoms of a non-metal or metalloid to those atoms.", "Electrons between the atoms, as in an electride, count as an atom's unless the density has a maximum there.", "The values leave out spin–orbit coupling.", "The remaining notes are on the crystal's structure and ground state.", "r²SCAN can give a metal moments that are too large, or that the real one lacks, and can choose the wrong order."], "caution": "The crystal's structure or ground state is in some doubt; see the notes after the results.", "values": {"mean_charges_e": {"Ba": 1.28, "Ni": 0.19, "Ir": -0.56, "As": -0.46}, "mean_basin_volumes_Å3": {"Ba": 26.1, "Ni": 12.8, "Ir": 21.2, "As": 22.0}}, "structure": {"cell": {"a": 4.009, "c": 12.96}, "sites": [["Ba", "2a", 0, 0, 0], ["Ni", "2c", 0, 0.5, 0.25], ["Ir", "2d", 0, 0.5, 0.75], ["As", "4e", 0, 0, 0.3543]], "relaxed_in": "r²SCAN", "starting_structure": "a calculated one from the Alexandria database"}, "ground_state": {"method": "r²SCAN", "program": "our DFT code", "energy_above_hull_meV_per_atom": 43, "magnetic_order": "antiferromagnetic", "kind_of_order_is_decided_in_this_method": false}, "notes_on_the_results": {"notes": ["The remaining notes are on the crystal's structure and ground state.", "The magnetic order is undecided, since the lowest states are too close to rank with confidence."]}, "run_times": {"this_property": ["Our DFT code, r²SCAN single point with Bader charges (10 atoms, 512 k-points, spin-polarised): 38 s on 16 vCPUs (AMD EPYC)."]}}